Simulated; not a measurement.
{"formula": "Cu2FeSnSe4", "space_group": "I-42m", "property": "magnetic ordering temperature, exchange couplings and magnons", "method": {"name": "r²SCAN fit to collinear orders' energies, with a classical Monte Carlo", "program": "The DFT code and UppASD 6.0.2", "known_error": "On insulators in our tests, it came within a quarter of the measured ordering temperature for 8 of 17, and was mostly too high."}, "notes": ["These values belong to the calculated collinear order, which may well not be the real one, and another order would have others.", "The couplings are from the energies of collinear orders, with the relaxed crystal held. 12 runs were made, in cells of up to 32 atoms. The k-meshes have 30 to 75 points.", "The model leaves out anisotropy, which can hold a collinear order against a small gain.", "The Curie–Weiss temperature is much rougher than an ordering temperature, and can have the wrong sign where couplings compete.", "A coupling's neighbours are the number of such pairs that an atom of its first site has, on average.", "With the same couplings, quantum spins S would have mean-field and Curie–Weiss temperatures (S + 1)/S times as large as these classical ones.", "For Cr, Mn, Fe and Ni, r²SCAN's couplings are about 1.2 to 2.2 times too strong (judging by Alaei et al., arXiv:2504.15764). Classical spins order too low, which partly hides that in the temperature.", "The values leave out spin–orbit coupling.", "The remaining notes are on the crystal's structure and ground state.", "r²SCAN can choose the wrong magnetic order, or give one to a crystal that really has none."], "caution": "Some of these results are doubtful; see the notes after them.", "values": {"neel_temperature_K": null, "mean_field_temperature_K": null, "curie_weiss_temperature_K": -136, "model_keeps_the_order": false, "magnon_bandwidth_meV": null, "mean_spins_with_what_they_induce_μB": {"Fe": 4.0}, "chief_couplings": [{"pair": "Fe–Fe", "distance_Å": 5.73, "neighbours": 4, "spins": "opposed", "J_meV": -3.51}, {"pair": "Fe–Fe", "distance_Å": 6.91, "neighbours": 8, "spins": "half opposed", "J_meV": -1.81}, {"pair": "Fe–Fe", "distance_Å": 8.1, "neighbours": 4, "spins": "parallel", "J_meV": -1.66}]}, "structure": {"cell": {"a": 5.73, "c": 11.207}, "sites": [["Cu", "4d", 0, 0.5, 0.25], ["Fe", "2a", 0, 0, 0], ["Sn", "2b", 0, 0, 0.5], ["Se", "8i", 0.2381, 0.2381, 0.1334]], "relaxed_in": "r²SCAN", "starting_structure": "a calculated one from the Materials Project"}, "measured": ["The measured magnetic order is antiferromagnetic, down to 2 K, by magnetic susceptibility (Quintero et al., Journal of Physics and Chemistry of Solids, 2010).", "The measured Néel temperature is about 19 K, by magnetic susceptibility (Quintero et al., Journal of Physics and Chemistry of Solids, 2010).", "A real order can be non-collinear, or repeat over a longer distance than any of the few arrangements that are calculated."], "ground_state": {"method": "r²SCAN", "program": "dft", "energy_above_hull_meV_per_atom": 15, "magnetic_order": "antiferromagnetic"}, "notes_on_the_results": {"notes": ["They are fitted to E = −Σ J e·e over pairs of unit vectors, so a positive J favours parallel spins. There are 3 couplings, out to 8.1 Å, which take in those of longer bonds. The fit misses the energies by 0.42 meV per spin, where those energies span 22 meV per spin. So large a misfit could hide weak couplings that matter, so the results are rough.", "All of one atom's couplings add up to: Fe +7.40 meV. In such a sum each counts as positive where it favours this order. In the model, parallel spins lie 21 meV per spin above this order, with the structure held.", "Cooled in UppASD, the model ends in a spiral or canted state, 0.79 meV per spin below this order. That gain is 17.7% of the cooled state's energy. In that state the Fe–Fe pairs at 5.73 Å that are opposed in this order have a mean cosine of −0.50, and the Fe–Fe pairs at 8.10 Å that are parallel in this order have a mean cosine of +0.25. The gain is under twice what the fit misses its own energies by, so it doesn't show which state is really lower.", "In a classical Monte Carlo (UppASD) the cooled state orders at 10 K, against 35 K in mean field. Since that state isn't the collinear order that was calculated, neither of its temperatures is given as a value.", "The remaining notes are on the crystal's structure and ground state.", "Without a U, the gap in r²SCAN of a compound with moments on an open d shell can be several times too narrow."]}, "run_times": {"this_property": ["r²SCAN single point, 4 runs (16 atoms, spin-polarised): from 85 s to 2.1 min (both of those: 60 k-points) on 4 vCPUs, summing to 6.5 min.", "r²SCAN single point, 8 runs (spin-polarised): from 46 s (16 atoms, 64 k-points) to 3.0 min (32 atoms, 36 k-points) on 16 vCPUs, summing to 14 min.", "UppASD, classical Heisenberg Monte Carlo temperature scan with the model's ground state (2 spins and 16 couplings per cell, supercells of some thousands of spins): 22 s on 16 vCPUs (AMD EPYC).", "Together these used 4.3 vCPU-hours."]}}